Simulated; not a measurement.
{"formula": "C17H20ClN", "space_group": "P2_1", "property": "electric field gradients and quadrupole couplings", "method": {"name": "r²SCAN+rVV10", "program": "dft", "known_error": "In our tests on 74 crystals, 83 quadrupole couplings of various elements lay typically 10% from the measured ones, and within 25% four times in five, though small ones can be far off."}, "notes": ["The gradients are for atoms at rest. Vzz is the tensor's principal value of largest size. A coupling is the size of eQVzz/h, for the isotope's tabulated quadrupole moment Q (Stone, IAEA, INDC(NDS)-0833, 2021). A site's number counts its element's sites in the structure's order.", "Our tests had no ²H, and no ¹⁴N in a molecule. Where water or a CH₃, NH₃ or NH₄ group turns, a measured coupling is an average, and can be far smaller.", "The remaining notes are on the crystal's structure and ground state.", "In a crystal of molecules, the gap in r²SCAN+rVV10 was typically 35 to 45% narrower than by G₀W₀ in our tests."], "values": {"sites": {"C1": {"Vzz_1e21_V_per_m2": 2.87, "asymmetry": 0.33}, "C2": {"Vzz_1e21_V_per_m2": 2.99, "asymmetry": 0.17}, "C3": {"Vzz_1e21_V_per_m2": 2.03, "asymmetry": 0.39}, "C4": {"Vzz_1e21_V_per_m2": 2.12, "asymmetry": 0.42}, "C5": {"Vzz_1e21_V_per_m2": 2.85, "asymmetry": 0.14}, "C6": {"Vzz_1e21_V_per_m2": 2.97, "asymmetry": 0.09}, "C7": {"Vzz_1e21_V_per_m2": 2.87, "asymmetry": 0.16}, "C8": {"Vzz_1e21_V_per_m2": 2.83, "asymmetry": 0.35}, "C9": {"Vzz_1e21_V_per_m2": 2.94, "asymmetry": 0.17}, "C10": {"Vzz_1e21_V_per_m2": 2.81, "asymmetry": 0.17}, "C11": {"Vzz_1e21_V_per_m2": 1.77, "asymmetry": 0.79}, "C12": {"Vzz_1e21_V_per_m2": 2.95, "asymmetry": 0.14}, "C13": {"Vzz_1e21_V_per_m2": 3.0, "asymmetry": 0.1}, "C14": {"Vzz_1e21_V_per_m2": 3.16, "asymmetry": 0.08}, "C15": {"Vzz_1e21_V_per_m2": 2.9, "asymmetry": 0.2}, "C16": {"Vzz_1e21_V_per_m2": 5.07, "asymmetry": 0.09}, "C17": {"Vzz_1e21_V_per_m2": 0.93, "asymmetry": 0.23}, "H1": {"Vzz_1e21_V_per_m2": 2.66, "asymmetry": 0.06, "isotope": "2H", "quadrupole_coupling_size_MHz": 0.184, "highest_NQR_line_MHz": 0.141}, "H2": {"Vzz_1e21_V_per_m2": 2.52, "asymmetry": 0.06, "isotope": "2H", "quadrupole_coupling_size_MHz": 0.174, "highest_NQR_line_MHz": 0.133}, "H3": {"Vzz_1e21_V_per_m2": 2.58, "asymmetry": 0.05, "isotope": "2H", "quadrupole_coupling_size_MHz": 0.178, "highest_NQR_line_MHz": 0.136}, "H4": {"Vzz_1e21_V_per_m2": 2.9, "asymmetry": 0.06, "isotope": "2H", "quadrupole_coupling_size_MHz": 0.2, "highest_NQR_line_MHz": 0.153}, "H5": {"Vzz_1e21_V_per_m2": 2.69, "asymmetry": 0.06, "isotope": "2H", "quadrupole_coupling_size_MHz": 0.186, "highest_NQR_line_MHz": 0.142}, "H6": {"Vzz_1e21_V_per_m2": 2.86, "asymmetry": 0.05, "isotope": "2H", "quadrupole_coupling_size_MHz": 0.198, "highest_NQR_line_MHz": 0.151}, "H7": {"Vzz_1e21_V_per_m2": 2.84, "asymmetry": 0.07, "isotope": "2H", "quadrupole_coupling_size_MHz": 0.196, "highest_NQR_line_MHz": 0.15}, "H8": {"Vzz_1e21_V_per_m2": 2.56, "asymmetry": 0.05, "isotope": "2H", "quadrupole_coupling_size_MHz": 0.177, "highest_NQR_line_MHz": 0.135}, "H9": {"Vzz_1e21_V_per_m2": 2.87, "asymmetry": 0.06, "isotope": "2H", "quadrupole_coupling_size_MHz": 0.198, "highest_NQR_line_MHz": 0.151}, "H10": {"Vzz_1e21_V_per_m2": 2.87, "asymmetry": 0.07, "isotope": "2H", "quadrupole_coupling_size_MHz": 0.199, "highest_NQR_line_MHz": 0.153}, "H11": {"Vzz_1e21_V_per_m2": 2.87, "asymmetry": 0.05, "isotope": "2H", "quadrupole_coupling_size_MHz": 0.198, "highest_NQR_line_MHz": 0.151}, "H12": {"Vzz_1e21_V_per_m2": 2.67, "asymmetry": 0.06, "isotope": "2H", "quadrupole_coupling_size_MHz": 0.184, "highest_NQR_line_MHz": 0.141}, "H13": {"Vzz_1e21_V_per_m2": 2.88, "asymmetry": 0.06, "isotope": "2H", "quadrupole_coupling_size_MHz": 0.199, "highest_NQR_line_MHz": 0.152}, "H14": {"Vzz_1e21_V_per_m2": 2.88, "asymmetry": 0.05, "isotope": "2H", "quadrupole_coupling_size_MHz": 0.199, "highest_NQR_line_MHz": 0.152}, "H15": {"Vzz_1e21_V_per_m2": 2.71, "asymmetry": 0.04, "isotope": "2H", "quadrupole_coupling_size_MHz": 0.187, "highest_NQR_line_MHz": 0.142}, "H16": {"Vzz_1e21_V_per_m2": 2.85, "asymmetry": 0.03, "isotope": "2H", "quadrupole_coupling_size_MHz": 0.197, "highest_NQR_line_MHz": 0.149}, "H17": {"Vzz_1e21_V_per_m2": 2.91, "asymmetry": 0.05, "isotope": "2H", "quadrupole_coupling_size_MHz": 0.201, "highest_NQR_line_MHz": 0.153}, "H18": {"Vzz_1e21_V_per_m2": 2.88, "asymmetry": 0.06, "isotope": "2H", "quadrupole_coupling_size_MHz": 0.199, "highest_NQR_line_MHz": 0.152}, "H19": {"Vzz_1e21_V_per_m2": 2.82, "asymmetry": 0.04, "isotope": "2H", "quadrupole_coupling_size_MHz": 0.195, "highest_NQR_line_MHz": 0.148}, "H20": {"Vzz_1e21_V_per_m2": 2.79, "asymmetry": 0.03, "isotope": "2H", "quadrupole_coupling_size_MHz": 0.193, "highest_NQR_line_MHz": 0.146}, "N": {"Vzz_1e21_V_per_m2": -12.0, "asymmetry": 0.02, "isotope": "14N", "quadrupole_coupling_size_MHz": 5.95, "highest_NQR_line_MHz": 4.48}, "Cl": {"Vzz_1e21_V_per_m2": 32.6, "asymmetry": 0.01, "Vzz_axis": "towards a neighbouring C", "isotope": "35Cl", "quadrupole_coupling_size_MHz": 64.3, "highest_NQR_line_MHz": 32.2}}}, "structure": {"cell": {"a": 9.469, "b": 7.043, "c": 11.817, "beta": 111.99}, "sites": [["C", "2a", 0.0073, 0.0072, 0.3172], ["C", "2a", 0.0466, 0.6921, 0.4047], ["C", "2a", 0.0704, 0.1899, 0.29], ["C", "2a", 0.0911, 0.1016, 0.0984], ["C", "2a", 0.104, 0.8558, 0.3722], ["C", "2a", 0.1084, 0.1767, 0.618], ["C", "2a", 0.1475, 0.4898, 0.7066], ["C", "2a", 0.1948, 1, 0.0481], ["C", "2a", 0.2055, 0.3258, 0.6744], ["C", "2a", 0.2109, 0.057, 0.9408], ["C", "2a", 0.2702, 0.3237, 0.2345], ["C", "2a", 0.2762, 0.8419, 0.1105], ["C", "2a", 0.3076, 0.9581, 0.897], ["C", "2a", 0.3726, 0.7438, 0.0672], ["C", "2a", 0.3895, 0.8026, 0.9605], ["C", "2a", 0.4108, 0.312, 0.352], ["C", "2a", 0.4839, 0.6508, 0.6469], ["H", "2a", 0.0002, 0.005, 0.0981], ["H", "2a", 0.0236, 0.7874, 0.7597], ["H", "2a", 0.0348, 0.2224, 0.0397], ["H", "2a", 0.1222, 0.5762, 0.4494], ["H", "2a", 0.1357, 0.2589, 0.3771], ["H", "2a", 0.1526, 0.0487, 0.5924], ["H", "2a", 0.1479, 0.1789, 0.8904], ["H", "2a", 0.2096, 0.4586, 0.2305], ["H", "2a", 0.2249, 0.8692, 0.3908], ["H", "2a", 0.2227, 0.6065, 0.7507], ["H", "2a", 0.2639, 0.7974, 0.1942], ["H", "2a", 0.3077, 0.3224, 0.1574], ["H", "2a", 0.3268, 0.3142, 0.695], ["H", "2a", 0.3189, 0.0039, 0.8132], ["H", "2a", 0.3793, 0.3061, 0.4318], ["H", "2a", 0.3827, 0.6504, 0.5632], ["H", "2a", 0.4352, 0.6219, 0.1168], ["H", "2a", 0.4667, 0.7263, 0.9282], ["H", "2a", 0.4492, 0.6615, 0.725], ["H", "2a", 0.4552, 0.0169, 0.3462], ["N", "2a", 0.1728, 0.16, 0.2252], ["Cl", "2a", 0.5137, 0.5362, 0.3694]], "relaxed_in": "r²SCAN+rVV10", "starting_structure": "a measured one from the Crystallography Open Database"}, "ground_state": {"method": "r²SCAN+rVV10", "program": "dft", "energy_above_hull_meV_per_atom": 172, "magnetic_order": "none"}, "notes_on_the_results": {"notes": ["Among the atoms of Cl, Vzz lies along 2 different directions.", "By Löwdin's projections, Cl's p orbital along the axis of Vzz holds 1.33 electrons, and the two across it 1.96 each on average. These counts move charge from anions to cations, so they compare only between sites with like neighbours, and to about 0.03 electron. In our tests such counts followed large changes of a gradient, but not always those of about 10%.", "The remaining notes are on the crystal's structure and ground state.", "Its volume ends 5% smaller than in the measured structure from which it began. The calculation leaves out thermal and zero-point expansion."]}, "run_times": {"this_property": ["r²SCAN+rVV10 single point with electric field gradients (78 atoms, 60 k-points): 23 s on 16 vCPUs (AMD EPYC).", "r²SCAN+rVV10 single point (78 atoms, 60 k-points): 57 s on 16 vCPUs (AMD EPYC).", "Together these used 21 vCPU-minutes."]}}